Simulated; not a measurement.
{"reaction": "[MoO₄]²⁻ + HF + H₂O ⇌ [MoO₃F(OH)(H₂O)]²⁻", "what": "Exchange of hydroxide, oxide or water for HF, to give Mo(VI) with 1 × fluoride, at a net charge of −2", "ligand": {"name": "fluoride", "as_a_neutral_molecule": "HF", "SMILES_without_its_movable_protons,_and_with_its_donors_numbered": "[F-:1]"}, "about": "An equilibrium in water at 25 °C and infinite dilution, of the sort that decides what wet etches, cleans and polishes dissolve and keep in solution. A complex here has one central atom, and is given in its lowest form found, with whatever number of bound waters that has. Ions and ligands are crossed to fill series, so many of these species would really precipitate, polymerise or react further, or form too slowly to be seen, and none of that is considered.", "series": ["Exchange of hydroxide, oxide or water for HF, to give M(VI) with 1 × fluoride, at a net charge of −2", "Exchange of hydroxide, oxide or water for L, with a charge of 0, to give Mo(VI) with 1 × L, at a net charge of −2", "Exchange of hydroxide, oxide or water for HF, to give Mo(VI) with n × fluoride, at a net charge of −2", "Exchange of hydroxide, oxide or water for HF, to give Mo(VI) with 1 × fluoride, at a net charge of q"], "method": {"solvent": "There are two models of the water, both inside a continuum. The fuller one gives each solute 12 explicit outer waters, beyond any that are bound to its centre. The other has no outer waters. The continuum has no hydrogen bonds, and hydrates small or highly charged ions too weakly, so without outer waters a reaction that neutralises charge is often too favourable by many powers of ten.", "structures": "The learned potential OrbMol-v2, with a cheap continuum and corrections from DFT, searched the number of bound waters, the donors, the protons' places, the shape and the conformation. The lowest forms were then relaxed in B3LYP-D4 by PySCF, in C-PCM water with SMD's radii, with def2-SVP on H to F, def2-TZVP on heavier atoms (less the main groups' f functions), and diffuse functions on N, chalcogens and halogens. They were ranked by their free energy in ωB97M-V, the main method, less 8 kJ/mol for each bound water, which is our estimate of its gain from outer waters. The lowest was given outer waters, as were any close second and any likely form with one or two more bound waters, which may last only among outer ones. The lowest of those was then taken, by that method and the potential's vibrations, or by DFT's own where those were in doubt. It's used in every method. The model with no outer waters uses the form from which that cluster was begun, which needn't be its own lowest. Except under its clusters, a species is described below as it is with no outer waters.", "outer_waters": "The learned potential searched about 250 arrangements of the outer waters on that form, and B3LYP-D4 relaxed the whole of the likeliest cluster in which the solute keeps its protons and ligands. Its vibrations are from one-sided differences of DFT's forces, less the potential's estimate of their anharmonic error. A solute X has the chemical potential of X(H₂O)₁₂, less that of (H₂O)₁₂ at a twelfth of the liquid's concentration. One minimum so stands for the liquid's many arrangements. Bound waters may come off as it relaxes, which leaves more than 12 outer ones, and those further ones are subtracted at water's own chemical potential. The solute's conformation isn't searched again among the waters, so it may keep an inner hydrogen bond that they would really open. A free ligand, or an ion with only water's ligands, usually has the mean of two or three independent searches. Any CCSD(T) value with outer waters is ωB97M-V's, plus what CCSD(T) changes in the reaction without them, in which each proton is for this counted as H₃O⁺ less H₂O. There is none if a species has another form among the waters.", "free_energies": "All methods share the terms for nuclear motion: a rigid rotor with B3LYP-D4's unscaled harmonic vibrations, from differences of its forces, with Grimme's free-rotor entropy for modes under about 100 cm⁻¹. Small imaginary wavenumbers, which waters' nearly free turns often give, count as real. The terms include the spin's multiplicity and the symmetry number, which for a complex and its clusters is that of its donors on the nearest ideal polyhedron, halved if it's chiral and its ligand isn't. A linear complex has the whole molecule's, if that is larger. Other forms, conformers and orbital degeneracy aren't counted. Solutes are at 1 mol/L, and water is the pure liquid.", "stand_ins": "So it searched again, with a closed-shell element standing in for the centre, for the forms and outer waters of [MoO₄]²⁻, and for the forms and outer waters of [MoO₃F(OH)]²⁻. DFT relaxed both results with the real element, and the second was taken if it was clearly lower or a new form.", "energies": "Final energies are single points by PySCF, in the def2-TZVPD basis with density fitting, in SMD's continuum of water at 25 °C, with SMD18's radii for Br and I and at least 2 Å for each metal. Elements past Kr have def2's scalar-relativistic core potentials, and there is no other relativity, no spin–orbit coupling and no counterpoise correction. The second continuum is C-PCM, with 1.2 times the van der Waals radii (1.32 Å for H, and at least 2.4 Å for metals) and no surface tensions. The values in a vacuum are on the same structures. There most ions with two or more negative charges don't bind their last electrons, which only the basis holds in. CCSD(T) is a composite estimate of its basis limit in a vacuum, with ωB97M-V's solvation energy added: Hartree–Fock in quadruple zeta, MP2's correlation extrapolated from triple and quadruple zeta (both by PySCF), and Psi4's DLPNO-CCSD(T) less its local MP2 in triple zeta, with its normal cut-offs, but for a tight one on pairs and looser ones on triples. The bases are jun-cc-pV(n+d)Z for H, B to F and Al to Cl, cc-pwCVnZ for the d block, and aug-cc-pwCVnZ less its highest diffuse shell for the heavier p block, with core potentials from Cu on. The d block's outer cores and the heavier p block's d shells are correlated, and other cores are frozen. On 14 small reactions of ours, the local approximation was 0.014 eV (0.6% of their mean size) from canonical CCSD(T) on average, and at most 0.04 eV (3%), and bound every complex a little too weakly. The local approximation can err more for a metal's oxo ions than for other species. On seven such reactions it was within 0.04 eV of canonical CCSD(T) for four, and off by 1.0, 2.2 and 2.3 powers of ten for the rest, the last being for HMnO₄'s pKa with no outer waters, which it puts at −2.0 against the canonical −4.3 (about 50% off).", "water": "With outer waters, a water molecule's chemical potential is the step from (H₂O)₁₂ to (H₂O)₁₃, by the means of about 16 searches of each. Without them, it's that of one molecule in the continuum, at 55.34 mol/L.", "properties": "Charges, spins and Wiberg's bond orders are of ωB97M-V's orbitals in SMD, in intrinsic atomic orbitals that are built on the free atoms' Hartree–Fock orbitals. The frontier levels are that calculation's too, where the lowest empty one is often a diffuse state, and the dipole is about the centre of mass.", "tests": "Of 464 species that were searched again with twice the starts, 13 came out over 14 kJ/mol lower with outer waters, which is 2.5 powers of ten in a constant, and 13 as much higher. The largest fall was 25 kJ/mol. Of 925 searches of outer waters on ions that had several, 1 ended over 25 kJ/mol above their middle one, or the lower of two. Such a stray is left out, but wouldn't be noticed in a complex with a ligand, which nearly always has only one. In 189 reactions with no outer waters, ωB97M-V/def2-QZVPPD was 2.9 kJ/mol from the main method on average (4.2% of their free energies' mean size). In 189 reactions with no outer waters, ωB97M-V by Psi4 was 0.9 kJ/mol from the main method on average (1.3% of their free energies' mean size).", "runs": "The runs below include those on rival forms, whose warnings needn't apply to the forms that are used."}, "results": [{"model": "with 12 outer waters", "equation": "[MoO₄]²⁻ + HF + H₂O ⇌ [MoO₃F(OH)(H₂O)]²⁻", "known_error": "We found too few measured constants of this sort to check it. As a rough guide, this is the check of our binding constants. Against 553 binding constants that were measured, or follow from measured constants, ωB97M-V's values with 12 outer waters were 2.5 powers of ten off on average (50% of their mean size), with a mean error of +1.8.", "scatter": "Independent searches of one solute's outer waters scatter by about 6 kJ/mol, which here is a standard deviation of about 1.3 in the value.", "log₁₀ K of exchange": {"ωB97M-V": -2.0, "PBE0-D3(BJ)": -6.8, "r²SCAN-D4": -4.2}, "agreement": "The 3 methods agree in sign, and span 4.8, or 240% of ωB97M-V's value. They share the structures and the model of the water, whose errors aren't in that spread."}, {"model": "with no outer waters", "equation": "[MoO₄]²⁻ + HF ⇌ [MoO₃F(OH)]²⁻", "known_error": "We found too few measured constants of this sort to check it. As a rough guide, this is the check of our binding constants. Against 553 binding constants that were measured, or follow from measured constants, ωB97M-V's values with no outer waters were 9.3 powers of ten off on average (185% of their mean size), with a mean error of +9.3.", "log₁₀ K of exchange": {"ωB97M-V": 2.0, "PBE0-D3(BJ)": 0.8, "r²SCAN-D4": 2.8, "LC-ωPBE-D3(BJ)": 1.8, "CCSD(T)": 1.5}, "agreement": "The 5 methods agree in sign, and span 2.0, or 100% of ωB97M-V's value. They share the structures and the model of the water, whose errors aren't in that spread.", "in_another_continuum": {"ωB97M-V in C-PCM": 3.9}}], "free_energy's_parts_kJ_per_mol": {"ωB97M-V energy in a vacuum": -91.7, "ωB97M-V SMD solvation": 47.4, "B3LYP-D4 nuclear motion, with spin and symmetry": 32.8, "total with no outer waters": -11.5, "ωB97M-V change to the model with outer waters": 22.7, "total with 12 outer waters": 11.2}, "species": [{"species": "[MoO₄]²⁻", "spin": "singlet", "coordination_number": 4, "shape": "tetrahedral", "bonds_to_the_centre": [{"donor": "O", "B3LYP-D4_lengths_Å": [1.773, 1.773, 1.773, 1.774], "ωB97M-V_bond_orders": [1.31, 1.31, 1.31, 1.31]}], "ωB97M-V_charges_e": {"Mo": 1.81, "O, on average": -0.95}, "ωB97M-V_levels_eV": {"highest filled": -9.638, "lowest empty": 1.028}, "ωB97M-V_dipole_D": 0.01, "ωB97M-V_SMD_solvation_energy_kJ_per_mol": -935.3, "CCSD_T1_diagnostic": 0.0265, "B3LYP-D4_zero_point_energy_kJ_per_mol": 28.4, "B3LYP-D4_symmetric_stretch_of_the_bonds_to_the_centre_cm⁻¹": 895, "symmetry_number": 12, "searched": {"relaxations by the learned potential": 528, "constitutions ranked by DFT": 19, "forms that DFT began to relax": 13}, "its_clusters_with_outer_waters": [{"hydrogen_bonds_given_to_the_outer_waters": 0, "hydrogen_bonds_taken_from_them": 9, "ωB97M-V_charge_on_them_e": -0.6, "B3LYP-D4_bonds_to_the_centre_Å": {"O": [1.754, 1.773, 1.779, 1.782]}, "ωB97M-V_chemical_potential_less_that_with_no_outer_waters_kJ_per_mol": -24.2}, {"hydrogen_bonds_given_to_the_outer_waters": 0, "hydrogen_bonds_taken_from_them": 8, "ωB97M-V_charge_on_them_e": -0.53, "B3LYP-D4_bonds_to_the_centre_Å": {"O": [1.768, 1.772, 1.774, 1.775]}, "ωB97M-V_chemical_potential_less_that_with_no_outer_waters_kJ_per_mol": -25.8}, {"hydrogen_bonds_given_to_the_outer_waters": 0, "hydrogen_bonds_taken_from_them": 9, "ωB97M-V_charge_on_them_e": -0.59, "B3LYP-D4_bonds_to_the_centre_Å": {"O": [1.753, 1.766, 1.784, 1.785]}, "ωB97M-V_chemical_potential_less_that_with_no_outer_waters_kJ_per_mol": -27.0}]}, {"species": "HF", "spin": "singlet", "most_positive_proton": {"on": "F", "ωB97M-V_charge_e": 0.511, "B3LYP-D4_bond_length_Å": 0.936}, "ωB97M-V_most_negative_donor's_charge_e": -0.51, "ωB97M-V_levels_eV": {"highest filled": -14.327, "lowest empty": 2.126}, "ωB97M-V_dipole_D": 2.17, "ωB97M-V_SMD_solvation_energy_kJ_per_mol": -17.9, "CCSD_T1_diagnostic": 0.01, "B3LYP-D4_zero_point_energy_kJ_per_mol": 23.4, "symmetry_number": 1, "searched": {"relaxations by the learned potential": 88, "constitutions ranked by DFT": 1, "forms that DFT began to relax": 1}, "its_clusters_with_outer_waters": [{"hydrogen_bonds_given_to_the_outer_waters": 1, "hydrogen_bonds_taken_from_them": 2, "ωB97M-V_charge_on_them_e": 0.17, "ωB97M-V_chemical_potential_less_that_with_no_outer_waters_kJ_per_mol": -12.1}, {"hydrogen_bonds_given_to_the_outer_waters": 1, "hydrogen_bonds_taken_from_them": 1, "ωB97M-V_charge_on_them_e": 0.16, "ωB97M-V_chemical_potential_less_that_with_no_outer_waters_kJ_per_mol": -9.1}, {"hydrogen_bonds_given_to_the_outer_waters": 1, "hydrogen_bonds_taken_from_them": 2, "ωB97M-V_charge_on_them_e": 0.17, "ωB97M-V_chemical_potential_less_that_with_no_outer_waters_kJ_per_mol": -8.6}]}, {"species": "[MoO₃F(OH)]²⁻", "spin": "singlet", "coordination_number": 5, "shape": "distorted trigonal bipyramidal", "opposite_each_other": ["F and O"], "bonds_to_the_centre": [{"donor": "F", "B3LYP-D4_lengths_Å": [2.148], "ωB97M-V_bond_orders": [0.29]}, {"donor": "O", "B3LYP-D4_lengths_Å": [1.752, 1.752, 1.754], "ωB97M-V_bond_orders": [1.43, 1.43, 1.47]}, {"donor": "OH", "B3LYP-D4_lengths_Å": [2.001], "ωB97M-V_bond_orders": [0.59]}], "ωB97M-V_charges_e": {"Mo": 1.87, "F": -0.76, "O, on average": -0.85, "OH": -0.57}, "most_positive_proton": {"on": "O", "ωB97M-V_charge_e": 0.379, "B3LYP-D4_bond_length_Å": 0.971}, "ωB97M-V_levels_eV": {"highest filled": -9.739, "lowest empty": 0.994}, "ωB97M-V_dipole_D": 1.94, "ωB97M-V_SMD_solvation_energy_kJ_per_mol": -905.9, "CCSD_T1_diagnostic": 0.0255, "B3LYP-D4_zero_point_energy_kJ_per_mol": 61.6, "symmetry_number": 1, "searched": {"relaxations by the learned potential": 396, "constitutions ranked by DFT": 14, "forms that DFT began to relax": 12}, "B3LYP-D4_harmonic_wavenumbers_cm⁻¹": "106 189 257 259 308 341 346 371 472 543 792 816 827 913 3755", "B3LYP-D4_atoms_Å": "Mo 0.000 0.000 0.000; F 1.125 1.268 1.319; O -1.137 -0.537 -1.223; O -0.511 -0.882 1.426; O 1.535 -0.596 -0.599; O -0.616 1.868 -0.368; H -0.105 2.442 0.225", "forms_compared_with_outer_waters": {"about": "Each is from its own search, and as DFT left it. Their free energies are by ωB97M-V and the learned potential's vibrations, and are unsure by about 10 kJ/mol. ", "forms": [{"form": "[MoO₃F(OH)(H₂O)]²⁻", "spin": "singlet", "shape": "octahedral", "donors": {"F": 1, "O": 3, "OH": 1, "H₂O": 1}, "free_energy_kJ_per_mol": 0}, {"form": "[MoO₃F(OH)]²⁻", "spin": "singlet", "shape": "trigonal bipyramidal", "donors": {"F": 1, "O": 3, "OH": 1}, "free_energy_kJ_per_mol": 7}]}, "its_clusters_with_outer_waters": [{"its_form_in_this_cluster": {"form": "[MoO₃F(OH)(H₂O)]²⁻", "spin": "singlet", "shape": "octahedral", "donors": {"F": 1, "O": 3, "OH": 1, "H₂O": 1}}, "hydrogen_bonds_given_to_the_outer_waters": 3, "hydrogen_bonds_taken_from_them": 11, "ωB97M-V_charge_on_them_e": -0.59, "B3LYP-D4_bonds_to_the_centre_Å": {"F": [2.22], "O": [1.733, 1.746, 1.767], "OH": [2.058], "H₂O": [2.522]}, "ωB97M-V_chemical_potential_less_that_with_no_outer_waters_kJ_per_mol": -12.9}], "the_first_cluster's_B3LYP-D4_atoms_Å": "Mo 0.000 0.000 0.000; F 0.677 1.263 1.696; O -0.986 -0.704 -1.257; O 0.093 -1.285 1.209; O 1.586 0.048 -0.698; O -0.624 1.889 -0.527; H -0.334 2.621 0.047; O -2.173 0.282 1.249; H -1.980 0.571 2.172; H -2.708 0.991 0.834; O -0.917 -4.096 -1.854; H -0.957 -5.062 -1.896; H -1.157 -3.876 -0.918; O -0.302 -0.070 -3.897; H -0.556 -0.409 -3.013; H -0.157 0.886 -3.722; O 0.057 2.580 -3.037; H -0.644 3.172 -3.349; H -0.200 2.350 -2.102; O 4.157 0.414 0.316; H 3.920 0.574 1.253; H 3.283 0.272 -0.108; O -1.566 -3.420 0.730; H -2.436 -2.961 0.670; H -0.937 -2.690 0.943; O 3.001 0.751 2.867; H 3.182 1.394 3.568; H 2.130 1.010 2.478; O -3.272 2.023 -0.627; H -2.276 2.089 -0.690; H -3.600 2.931 -0.556; O 0.433 3.888 1.382; H 0.601 2.962 1.666; H -0.291 4.193 1.950; O -3.876 -1.832 0.640; H -3.328 -1.119 1.039; H -3.969 -1.510 -0.284; O -1.102 1.010 3.669; H -1.337 1.885 4.012; H -0.340 1.167 3.064; O -3.661 -0.504 -1.859; H -2.696 -0.658 -1.745; H -3.759 0.413 -1.529; O 2.097 -1.938 2.964; H 2.522 -1.063 3.075; H 1.362 -1.748 2.335"}], "run_times": ["a search by a learned potential (OrbMol-v2, with a cheap continuum), with single points by B3LYP-D4 in C-PCM water in PySCF, 4 runs (2 to 14 atoms): 18 to 69 s each on 8 vCPUs (AMD EPYC, Intel Xeon).", "relaxation of the likeliest forms by B3LYP-D4 in C-PCM water, in PySCF, 6 runs (2 to 10 atoms): 16 to 173 s each on 4 vCPUs (AMD EPYC).", "a search by a learned potential (OrbMol-v2, with a cheap continuum), with single points and forces by B3LYP-D4 in C-PCM water in PySCF, 2 runs (13 to 14 atoms): 142 to 159 s each on 8 vCPUs (AMD EPYC).", "relaxation of the likeliest forms by B3LYP-D4 in C-PCM water, in PySCF, 3 runs (11 to 13 atoms): 96 to 179 s each on 8 vCPUs (AMD EPYC).", "a search by a learned potential (OrbMol-v2, with a cheap continuum and a closed-shell stand-in for the centre), with single points by B3LYP-D4 in C-PCM water in PySCF (11 atoms): 65 s on 8 vCPUs (AMD EPYC).", "a search by a learned potential (OrbMol-v2, with a cheap continuum and a closed-shell stand-in for the centre), with single points and forces by B3LYP-D4 in C-PCM water in PySCF, 2 runs (13 to 14 atoms): 138 to 167 s each on 8 vCPUs (AMD EPYC).", "vibrations by B3LYP-D4 in C-PCM water, in PySCF, 4 runs (2 to 7 atoms): 5 to 92 s each on 4 vCPUs (AMD EPYC).", "def2-TZVPD single points in PySCF, in four functionals in SMD water, and in ωB97M-V also in C-PCM and a vacuum, 5 runs (2 to 7 atoms): 9 to 172 s each on 4 vCPUs (AMD EPYC).", "a search for forms with more bound waters by a learned potential (OrbMol-v2, with a cheap continuum), with single points by B3LYP-D4 in C-PCM water in PySCF, 2 runs (11 to 13 atoms): 34 to 43 s each on 8 vCPUs (AMD EPYC).", "a search of outer waters by a learned potential (OrbMol-v2, with a cheap continuum), 8 runs (38 to 46 atoms): 374 to 880 s each on 32 vCPUs (AMD EPYC, Intel Xeon).", "relaxation with outer waters by B3LYP-D4 in C-PCM water, in PySCF, 13 runs (38 to 46 atoms): 313 to 1,314 s each on 16 vCPUs (AMD EPYC, Intel Xeon).", "a search of outer waters by a learned potential (OrbMol-v2, with a cheap continuum), with a closed-shell stand-in for the centre, 5 runs (41 to 46 atoms): 423 to 1,050 s each on 32 vCPUs (AMD EPYC, Intel Xeon).", "vibrations with outer waters by B3LYP-D4 in C-PCM water, in PySCF, 8 runs (38 to 46 atoms): 856 to 1,860 s each on 32 vCPUs (AMD EPYC).", "def2-TZVPD single points in PySCF, in three functionals in SMD water, 5 runs (41 to 46 atoms): 561 to 1,234 s each on 16 vCPUs (AMD EPYC, Intel Xeon).", "def2-TZVPD single points in PySCF, in three functionals in SMD water, 3 runs (38 atoms): 551 to 857 s each on 8 vCPUs (AMD EPYC, Intel Xeon)."]}